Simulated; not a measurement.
{"formula": "Tm3O4Cl", "space_group": "Cmcm", "property": "band gap", "method": {"name": "HSE06, without phonons or spin–orbit coupling", "program": "our DFT code", "known_error": "In our tests on crystals other than halides to which it gave 4 to 6 eV, HSE06 missed 14 measured band gaps by 0.4 eV on average, nearly always too narrow, and 28 edges of absorption by as much, either way."}, "notes": ["Real 4f levels can lie within the gap, and absorb light below it.", "The remaining notes are on the crystal's structure and ground state.", "Tm is calculated as trivalent, with its 4f electrons held in the core, so their moment and levels are left out. Its PAW file is pslibrary's, regenerated with an added f projector that was set by agreement with VASP.", "Tm's empty 4f level may really lie below the conduction band, and narrow the gap."], "values": {"band_gap_eV": 5.74, "gap_type": "direct", "valence_top_at": "Γ", "conduction_bottom_at": "Γ", "least_direct_gap_eV": 5.74}, "structure": {"cell": {"a": 3.952, "b": 11.377, "c": 11.369}, "sites": [["Tm", "4c", 0, 0.3762, 0.25], ["Tm", "8f", 0, 0.3192, 0.6017], ["O", "4c", 0, 0.5615, 0.25], ["O", "4c", 0, 0.8033, 0.25], ["O", "8f", 0, 0.2674, 0.0889], ["Cl", "4a", 0, 0, 0]], "relaxed_in": "r²SCAN", "starting_structure": "a calculated one from the Open Quantum Materials Database"}, "ground_state": {"method": "r²SCAN", "program": "our DFT code", "energy_above_hull_meV_per_atom": 22, "band_gap_eV": 4.86, "magnetic_order_without_4f_moments": "none"}, "run_times": {"this_property": ["Our DFT code, HSE06 single point with band energies (16 atoms, 24 k-points, bands at 2 k-points): 63 s on 16 vCPUs (Intel Xeon)."]}}